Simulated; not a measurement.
{"formula": "Nb12Al3Sn", "space_group": "Pmmm", "property": "Mössbauer parameters", "of": {"nucleus": "119Sn"}, "method": {"name": "r²SCAN", "program": "dft", "known_error": "In our tests its isomer shifts missed 27 measured ones by 0.12 mm/s on average, and its splittings were typically a quarter off, and too large for tin(II)."}, "notes": ["The parameters are for atoms at rest. Velocities are for the γ ray of 23.87 keV. The splitting has the sign of eQVzz, for the excited level's tabulated quadrupole moment Q of −132 mb (Stone, IAEA, INDC(NDS)-0833, 2021).", "The isomer shift is against CaSnO₃ or SnO₂, from the density at the nucleus by a straight line that is fitted to the measured shifts of 27 sites. How well it ranks similar crystals hasn't been tested.", "Spin–orbit coupling is left out, which can move the gradients at and beside Sn. In our tests it moved some heavy elements' by next to nothing, and Bi's in Bi₂Se₃ by over half.", "Where the asymmetry is near 1, the signs and Vzz's axis say little."], "structure": {"cell": {"a": 5.208, "b": 5.239, "c": 10.401}, "sites": [["Nb", "2i", 0.2601, 0, 0], ["Nb", "2j", 0.2391, 0, 0.5], ["Nb", "2r", 0, 0.5, 0.1243], ["Nb", "2r", 0, 0.5, 0.3677], ["Nb", "4v", 0.5, 0.2443, 0.2429], ["Al", "1f", 0.5, 0.5, 0], ["Al", "2q", 0, 0, 0.2506], ["Sn", "1h", 0.5, 0.5, 0.5]], "relaxed_in": "r²SCAN", "starting_structure": "a calculated one from the Alexandria database"}, "values": {"sites": {"Sn": {"isomer_shift_mm_per_s": 1.43, "quadrupole_splitting_mm_per_s": -0.17, "Vzz_1e21_V_per_m2": 1.83, "asymmetry": 0.86, "Vzz_axis": "along c"}}}, "ground_state": {"method": "r²SCAN", "program": "dft", "energy_above_hull_meV_per_atom": 28, "magnetic_order": "none"}, "notes_on_the_results": {"notes": ["By Löwdin's projections, Sn's valence shell holds 1.19 s and 3.01 p electrons, of which the p orbital along the axis of Vzz holds 1.00 electrons, and the two across it 1.01 each on average. These counts move charge from anions to cations, so they compare only between sites with like neighbours, and to about 0.03 electron. In our tests an imbalance of under 0.2 electron followed the gradient poorly. In a few test crystals an s electron was worth about +3.6 mm/s of shift, and a p electron −0.4."]}, "run_times": {"this_property": ["r²SCAN single point with electric field gradients, 2 runs (16 atoms): 14 s (320 k-points) and 22 s (648 k-points) on 16 vCPUs (AMD EPYC).", "r²SCAN single point (16 atoms, 320 k-points): 20 s on 16 vCPUs (AMD EPYC).", "Together these used 15 vCPU-minutes."]}}